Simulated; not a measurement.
{"formula": "MgF2", "space_group": "Pa-3", "property": "lattice thermal conductivity", "of": {"temperature_K": 300}, "method": {"name": "the phonons' Boltzmann equation with three-phonon, four-phonon and isotope scattering, and wave-like tunnelling between branches, on forces from r²SCAN", "program": "The DFT code, phono3py 4.13 and FourPhonon 1.3, with our own scripts for the force constants", "known_error": "In our test of r²SCAN near 300 K on 44 crystals that are bonded in three dimensions, it lay typically 13% above single crystals' measured values and 50% above polycrystals', and one in ten was off by a factor of 2."}, "notes": ["The conductivity is a mean over directions, for the perfect lattice as it is at 0 K, whether or not that survives to this temperature.", "The force constants were fitted to the forces in 62 randomly displaced supercells, with Born charges found by perturbation theory with r²SCAN.", "The strongest bonds set the cubic forces' share, which says little of a loosely held atom.", "The carriers' medians are weighted by the heat that each mode carries, and that of the free path needn't be the product of the other two. These medians follow whichever modes still carry the heat, so more scattering can raise them.", "Branches are counted from the lowest at each wavevector.", "The phonons' mesh has 729 wavevectors, and a listed mode's share of the heat is that of all its equivalent wavevectors together. The modes nearest Γ also stand for the longer waves that the mesh misses, so their shares, and those of the lowest frequencies, depend on the mesh.", "Tunnelling between branches is in the conductivity, and is left out of the shares of the heat and of the medians.", "The grains' walls are taken to scatter every phonon.", "Wavevectors q are in the reciprocal axes of the conventional cell.", "The remaining notes are on the crystal's structure and ground state.", "A real form can lie above another if it is made at high pressure or temperature. DFT can also misrank two forms, as r²SCAN puts rutile above anatase, and hcp Co above bcc.", "The gap of a halide in r²SCAN is typically 25 to 35% too narrow, by our tests."], "values": {"conductivity_W_per_m_K": 9.8, "isotopically_pure_conductivity_W_per_m_K": 9.9, "conductivity_in_100_nm_grains_W_per_m_K": 8.2, "frequency_below_which_heat_is_carried_in_100_nm_grains_cm-1": {"50%": 156, "90%": 367}, "percent_of_heat_by_the_lowest_three_branches_in_100_nm_grains": 47, "lattice_thermal_diffusivity_mm2_per_s": 2.9, "isochoric_heat_capacity_MJ_per_m3_K": 3.36, "heat_carriers": {"median_free_path_nm": 8.7, "median_speed_km_per_s": 3.4, "median_lifetime_ps": 3.0, "percent_of_heat_capacity_that_carries_half_the_heat": 3.9}, "frequency_below_which_heat_is_carried_cm-1": {"50%": 136, "90%": 345}, "percent_of_heat_by_frequency_cm-1": {"0 to 50": 9, "50 to 100": 25, "100 to 150": 21, "150 to 200": 15, "200 to 250": 9, "250 to 300": 7, "300 to 350": 4, "350 to 400": 4, "400 to 450": 2, "over 450": 3}, "percent_of_heat_by_branch": {"1": 16, "2": 19, "3": 20, "4": 4, "5": 5, "6": 3, "7 to 36": 34}, "modes_that_carry_the_most_heat": [{"branch": 3, "at": "q = (1/9, 0, 0)", "equivalent_wavevectors": 6, "frequency_cm-1": 57, "speed_km_per_s": 7.6, "lifetime_ps": 18, "percent_of_heat": 5.9}, {"branch": 3, "at": "q = (1/9, 1/9, 0)", "equivalent_wavevectors": 12, "frequency_cm-1": 79, "speed_km_per_s": 7.2, "lifetime_ps": 7.3, "percent_of_heat": 3.8}, {"branch": 2, "at": "q = (1/9, 1/9, 0)", "equivalent_wavevectors": 12, "frequency_cm-1": 46, "speed_km_per_s": 4.2, "lifetime_ps": 19, "percent_of_heat": 3.4}, {"branch": 2, "at": "q = (1/9, 0, 0)", "equivalent_wavevectors": 6, "frequency_cm-1": 32, "speed_km_per_s": 4.2, "lifetime_ps": 21, "percent_of_heat": 2.2}, {"branch": 1, "at": "q = (1/9, 1/9, 0)", "equivalent_wavevectors": 12, "frequency_cm-1": 45, "speed_km_per_s": 4.2, "lifetime_ps": 11, "percent_of_heat": 1.9}, {"branch": 1, "at": "q = (1/9, 0, 0)", "equivalent_wavevectors": 6, "frequency_cm-1": 32, "speed_km_per_s": 4.1, "lifetime_ps": 19, "percent_of_heat": 1.9}, {"branch": 3, "at": "q = (2/9, 0, 1/9)", "equivalent_wavevectors": 12, "frequency_cm-1": 123, "speed_km_per_s": 6.7, "lifetime_ps": 4.6, "percent_of_heat": 1.6}, {"branch": 3, "at": "q = (1/9, 1/9, 1/9)", "equivalent_wavevectors": 8, "frequency_cm-1": 97, "speed_km_per_s": 7.1, "lifetime_ps": 5.0, "percent_of_heat": 1.5}], "heat_capacity_weighted_anharmonic_linewidth_percent_of_frequency": 1.7, "cubic_forces_at_classical_thermal_displacements_percent_of_harmonic": 17, "four_phonon_percent_of_heat_carrying_phonons_scattering": 6, "tunnelling_percent_of_conductivity": 9}, "measured": ["Measured on MgF2 (P42/mnm): thermal conductivity 15 W/(m K) (293 K).", "Measured on MgF2 (P42/mnm): thermal conductivity 14.6 W/(m K) (polycrystal, Irtran 1).", "Measured on MgF2 (P42/mnm): thermal conductivity 14.6 W/(m K) (Kodak Irtran 1)."], "structure": {"cell": {"a": 4.936}, "sites": [["Mg", "4a", 0, 0, 0], ["F", "8c", 0.341, 0.341, 0.341]], "relaxed_in": "r²SCAN", "starting_structure": "a calculated one from the Materials Project"}, "ground_state": {"method": "r²SCAN", "program": "dft", "energy_above_hull_meV_per_atom": 57, "magnetic_order": "none"}, "notes_on_the_results": {"notes": ["The conductivity would be 7% higher without four-phonon scattering, and 1% lower in the relaxation-time approximation.", "Our own correction for the longest sound waves, which phono3py's mesh samples poorly, gives 8% of the conductivity.", "Tunnelling isn't calculated again for the mean values without four-phonon scattering, with one isotope of each element and in grains, but is held at 0.83 W/(m K).", "By the fitted force constants, the lowest optical mode at Γ is 125 cm⁻¹, with 71% of its kinetic energy on F and 29% on Mg; and the lowest mode of the waves that double the cell, at X, is 118 cm⁻¹, moving the atoms mostly across the wavevector, with 72% of its kinetic energy on F and 28% on Mg.", "A separate calculation of its harmonic spectrum, by frozen waves, found no imaginary mode at its own wavevectors.", "The remaining notes are on the crystal's structure and ground state.", "The crystal lies 57 meV per atom above another structure of this formula, one from the Materials Project in space group P4_2/mnm."]}, "run_times": {"this_property": ["Drawing of randomly displaced supercells: 1 s on 4 vCPUs (AMD EPYC).", "r²SCAN single point, 26 runs (60 atoms): from 6 s (2×2×2 k-mesh) to 13 s (12 k-points) on 16 vCPUs, summing to 3.8 min.", "r²SCAN single point, 40 runs: from 8 s (36 atoms, 2×2×2 k-mesh) to 39 s (48 atoms, 12 k-points) on 4 vCPUs (AMD EPYC), summing to 10 min.", "r²SCAN DFPT permittivity and Born charges with their ground state (12 atoms, 5×5×5 k-mesh, further k-points of its own for the field's response): 5 s on 16 vCPUs (AMD EPYC).", "phono3py and FourPhonon, phonon Boltzmann transport with three-phonon scattering and randomly sampled four-phonon processes, after a fit of force constants to given forces (12 atoms, 729 three-phonon q-points): 1.9 min on 16 vCPUs (AMD EPYC).", "Together these used 2.2 vCPU-hours."]}}